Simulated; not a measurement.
{"step": "CH3NH* → CH2NH* + H*", "face": "Mo(321)", "about": "Part of a network of reactions for the thermal atomic layer deposition of Mo on itself. The slab was cut from the crystal at rev-vdW-DF2's lattice (a = 3.149 Å), and is 8.2 Å thick, with its lowest 45% of atoms held. It has narrow (110) terraces, between close-packed steps. In rev-vdW-DF2's tests of this slab with Cl, CO and an adatom, a finer k-mesh than the energies' moved an energy of adsorption by up to 0.02 eV (0.9%), a wider cell (where the site was the same) by 0.010 eV (0.5%), and more held layers by 0.007 eV (0.4%), where the percentages are of those energies' mean size.", "method": "Plane-wave PAW DFT in our DFT code. rev-vdW-DF2 made the structures and vibrations, from starts that learned potentials proposed, and r²SCAN+rVV10, optB88-vdW and RPBE are single points on those structures. optB88-vdW is close kin to rev-vdW-DF2, so their agreement shows little, and RPBE has no dispersion, so it binds large fragments too weakly. A star marks what is adsorbed. Each fragment is alone in its cell on a clean face, where a film that grows is crowded and rough. Energies are electronic, with no zero-point energy unless they say so. The slab is Mo66, with its lowest 30 atoms held, in a cell of 1.11 nm² by 25 Å, with a dipole correction. Its k-mesh is 2×2 shifted for structures and 3×3 for energies, which are extrapolated from a Gaussian smearing of 0.2 eV. Each energy had a search for lower electronic states. rev-vdW-DF2's also tested for a magnet, and the other methods have spin only where it found one. Wavenumbers are with the slab held still, so by the reduced mass the stretch of a bond to one of its atoms is too low, by up to about half where that atom is much the lighter. Reactants and products are each at their lowest found, and apart, from runs that aren't among those timed here. Atoms count as bonded within 1.22 times the sum of their covalent radii plus 0.1 Å, and hollows of different stacking aren't told apart.", "search": "The learned potential PET-MAD began 18 scans and 40 guesses with the bonds half made, and refined the lowest, which it also tried at 24 other places. Another learned potential climbed from 32 copies of the lowest tops. DFT tried 2 of the lowest paths, and a lower one may exist. Moves between sites and conformers are taken to be faster than the step. One calculator jumped between all these structures, which is the likely cause of any warning on its trajectory's energy.", "known_errors": ["Against 15 barriers of small molecules on Ru, Rh, Ir and NiAl, derived from measurements (three are those of functionals that match molecular beams, one of them RPBE), the mean absolute error was 0.41 eV (46% of the mean size) in rev-vdW-DF2, 0.50 (55%) in r²SCAN+rVV10, 0.35 (39%) in optB88-vdW and 0.16 (18%) in RPBE. On average rev-vdW-DF2 put the 7 from the gas 0.56 eV (77%) too low, the 5 splittings on the surface 0.29 eV (31%) too low and the 3 recombinations 0.28 eV (22%) too high. In rev-vdW-DF2, 29 differences between them of over 0.2 eV (0.87 on average) were 58% off, and 86% had the right sign. So rev-vdW-DF2 missed our pass mark (0.2 eV and 25%, with differences under 50% off and 85% right in sign). RPBE met it. Trends between faces are barely tested. No measured case had a halogen, a precursor or a large ligand, or was on Mo or a silicide.", "A random 162 steps were searched again on PET-MAD alone, about three times as hard and from another seed. In rev-vdW-DF2 its top was over 0.1 eV lower (about 14% of a typical barrier) in 24, and that much higher in 11. Only 10 of the lower ones were converged saddles that lead to the products, and those were at most 0.5 eV lower.", "As a test of the program alone, VASP made r²SCAN+rVV10 single points on the same structures for 1099 steps of smaller fragments without spin. Its barriers differed from our DFT code's by a mean 0.004 eV (0.6% of their mean size), and by at most 0.03."], "outcome": "The top is a saddle that was converged on DFT's forces, with a negative curvature along its mode. DFT relaxations from its two sides gave the structures before and after it. Those could stop at 0.05 eV/Å, so either may be a shelf and no true minimum.", "top_above_the_reactants_eV": {"rev-vdW-DF2": 0.5, "r²SCAN+rVV10": 0.48, "optB88-vdW": 0.58, "RPBE": 0.6, "range": "0.12 eV, 22% of their mean size (0.10 eV without RPBE)"}, "reaction_energy_eV": {"rev-vdW-DF2": -0.23, "r²SCAN+rVV10": -0.34, "optB88-vdW": -0.13, "RPBE": 0.03, "range": "0.37 eV, 203% of their mean size (0.21 eV without RPBE)", "signs": "too near zero to tell"}, "rates": {"about": "By transition-state theory, at kT/h over the highest in free energy of the top and the two sides, with no tunnelling, diffusion or count of equivalent paths. Where two fragments meet, a constant is per site, and is to be multiplied by both coverages. The adsorbate's atoms vibrate harmonically on a rigid slab, with imaginary modes and those under 50 cm⁻¹ raised to that, which understates the entropy of what is loosely bound.", "°C": [200, 300, 400], "forward": {"rev-vdW-DF2_zero_point_change_to_the_top_eV": -0.14, "rev-vdW-DF2_prefactor_over_the_top_at_300_°C_per_s": "2.2e+12", "log10_rate_constant_per_s": {"rev-vdW-DF2": [8.5, 9.2, 9.7], "r²SCAN+rVV10": [8.6, 9.3, 9.8], "optB88-vdW": [7.7, 8.5, 9.1], "RPBE": [7.4, 8.3, 9.0], "range": [1.2, 1.0, 0.8], "range_without_RPBE": [0.9, 0.8, 0.7]}}, "backward": {"rev-vdW-DF2_zero_point_change_to_the_top_eV": 0.05, "rev-vdW-DF2_prefactor_over_the_top_at_300_°C_per_s": "1.4e+13", "log10_rate_constant_per_s": {"rev-vdW-DF2": [4.9, 6.4, 7.4], "r²SCAN+rVV10": [3.9, 5.5, 6.7], "optB88-vdW": [5.2, 6.6, 7.6], "RPBE": [6.6, 7.8, 8.6], "range": [2.7, 2.3, 1.9], "range_without_RPBE": [1.3, 1.1, 0.9]}}}, "in_rev-vdW-DF2": {"apart": {"CH3NH*": "N to 2 Mo", "CH2NH*": "C to 3 Mo; H to 1 Mo; N to 2 Mo", "H*": "H to 2 Mo"}, "along_the_path": {"before": {"eV_against_the_top_on_the_structures_mesh": -0.51, "parting_C1–H4_Å": 1.1, "bonded": "N to 2 Mo"}, "top": {"eV_against_the_top_on_the_structures_mesh": 0.0, "parting_C1–H4_Å": 1.56, "bonded": "C to 1 Mo; H to 1 Mo; N to 2 Mo"}, "after": {"eV_against_the_top_on_the_structures_mesh": -0.4, "parting_C1–H4_Å": 2.67, "bonded": "C to 1 Mo; H to 2 Mo; N to 2 Mo"}}, "at_the_top": {"bonds_to_the_slab_Å": {"C1–Mo(s)": [2.3], "H4–Mo(s)": [1.82], "N5–Mo(s)": [2.16, 2.21]}, "own_bonds_Å": {"C1–H2": 1.09, "C1–H3": 1.09, "C1–N5": 1.41, "N5–H6": 1.03}, "bader_charge_e": -0.62, "bader_charges_e": {"C1": 0.26, "H2": 0.07, "H3": 0.05, "H4": -0.19, "N5": -1.17, "H6": 0.36}, "work_function_eV": {"clean": 4.45, "with_it": 3.97}, "d_band_centre_of_the_bonded_atoms_when_clean_eV": -0.15, "largest_move_of_a_slab_atom_Å": 0.12, "wavenumbers_cm-1": "902i 91 208 275 397 422 508 722 887 1062 1078 1142 1311 1421 1680 2988 3070 3361", "structure_Å": "C1 0.00 0.00 2.23; H2 0.86 0.67 2.11; H3 -0.53 0.11 3.18; H4 -1.10 0.82 1.49; N5 0.20 -1.32 1.79; H6 -0.40 -1.98 2.31; Mo(s) -0.83 -0.34 0.11; Mo(s) 1.15 -2.25 0.09"}}, "run_times": ["a search for a fragment's poses with the learned potential PET-MAD (72 atoms): 129 s on 16 vCPUs (Intel Xeon).", "a search for a step's saddles with the learned potential PET-MAD (72 atoms): 581 s on 16 vCPUs (AMD EPYC).", "rev-vdW-DF2 search for a saddle and its ends in our DFT code, with the learned potential PET-MAD choosing the steps (72 atoms): 796 s on 16 vCPUs (AMD EPYC).", "rev-vdW-DF2 relaxation of a slab in our DFT code (66 atoms): 29 s on 16 vCPUs (AMD EPYC).", "rev-vdW-DF2 single point on a slab in our DFT code, with a search for lower electronic states, 3 runs (66 to 72 atoms): 16 to 391 s each on 16 vCPUs (AMD EPYC).", "r²SCAN+rVV10 single point on a slab in our DFT code, with a search for lower electronic states, 2 runs (66 to 72 atoms): 117 to 248 s each on 16 vCPUs (AMD EPYC, Intel Xeon).", "optB88-vdW single point on a slab in our DFT code, with a search for lower electronic states, 2 runs (66 to 72 atoms): 36 to 121 s each on 16 vCPUs (AMD EPYC).", "RPBE single point on a slab in our DFT code, with a search for lower electronic states, 2 runs (66 to 72 atoms): 34 to 48 s each on 16 vCPUs (AMD EPYC).", "searches for saddles and their ends with a learned potential, and not DFT (72 atoms): 18 s on one shared H100.", "rev-vdW-DF2 force constants of an adsorbate by finite differences in our DFT code (72 atoms): 627 s on 16 vCPUs (AMD EPYC)."]}